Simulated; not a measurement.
{"formula": "RbAu2In2", "space_group": "C2/m", "property": "Bader charges", "method": {"name": "r²SCAN, with Bader's analysis of the density", "program": "our DFT code", "known_error": "In our tests on over 100 crystals, our DFT code's and VASP's mean charges of an element differed by 0.01 e in the median, and by about 0.3 e at most, in perchlorates, where our DFT code's match a calculation with all the electrons."}, "notes": ["A Bader charge is not an oxidation state: in a salt it's usually smaller, and in an alloy it also counts how the atoms share the space.", "Our own script averages the atoms' charges, and gives any maximum of the density on a bond between two like atoms of a non-metal or metalloid to those atoms.", "Electrons between the atoms, as in an electride, count as an atom's unless the density has a maximum there.", "The values leave out spin–orbit coupling."], "values": {"mean_charges_e": {"Rb": 0.75, "Au": -0.76, "In": 0.39}, "mean_basin_volumes_Å3": {"Rb": 26.2, "Au": 28.9, "In": 27.3}}, "structure": {"cell": {"a": 11.59, "b": 4.833, "c": 5.251, "beta": 109.58}, "sites": [["Rb", "2a", 0, 0, 0], ["Au", "4i", 0.2549, 0, 0.8349], ["In", "4i", 0.3497, 0, 0.4089]], "relaxed_in": "r²SCAN", "starting_structure": "a calculated one from the Alexandria database"}, "ground_state": {"method": "r²SCAN", "program": "our DFT code", "energy_above_hull_meV_per_atom": 9, "magnetic_order": "none"}, "run_times": {"this_property": ["Our DFT code, r²SCAN single point with Bader charges (5 atoms, 640 k-points): 36 s on 4 vCPUs (Intel Xeon)."]}}